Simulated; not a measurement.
{"formula": "Mn(BH4)2", "space_group": "I4_1/acd", "property": "Bader charges", "method": {"name": "r²SCAN, with Bader's analysis of the density", "program": "our DFT code", "known_error": "In our tests on over 100 crystals, our DFT code's and VASP's mean charges of an element differed by 0.01 e in the median, and by about 0.3 e at most, in perchlorates, where our DFT code's match a calculation with all the electrons."}, "notes": ["A Bader charge is not an oxidation state: in a salt it's usually smaller, and in an alloy it also counts how the atoms share the space.", "Our own script averages the atoms' charges, and gives any maximum of the density on a bond between two like atoms of a non-metal or metalloid to those atoms.", "The remaining notes are on the crystal's structure and ground state.", "r²SCAN can choose the wrong magnetic order, or give one to a crystal that really has none."], "caution": "The crystal's structure or ground state is in some doubt; see the notes after the results.", "values": {"mean_charges_e": {"Mn": 1.39, "B": 1.77, "H": -0.62}, "mean_basin_volumes_Å3": {"Mn": 11.8, "B": 3.6, "H": 8.6}}, "structure": {"origin_choice": 2, "cell": {"a": 7.661, "c": 12.021}, "sites": [["Mn", "8a", 0, 0.25, 0.375], ["B", "16e", 0.0209, 0, 0.25], ["H", "32g", 0.0748, 0.0073, 0.8317], ["H", "32g", 0.1149, 0.1275, 0.2376]], "relaxed_in": "r²SCAN", "starting_structure": "a calculated one from the Materials Project"}, "ground_state": {"method": "r²SCAN", "program": "our DFT code", "energy_above_hull_meV_per_atom": 0, "magnetic_order": "antiferromagnetic"}, "notes_on_the_results": {"notes": ["The remaining notes are on the crystal's structure and ground state.", "The crystal's relaxation began in space group Fddd with 44 atoms in the primitive cell, and ended within 0.03 Å of the higher symmetry of space group I4_1/acd.", "Without a U, the gap in r²SCAN of a compound with moments on an open d shell can be several times too narrow."]}, "run_times": {"this_property": ["Our DFT code, r²SCAN single point with Bader charges (44 atoms, 5×5×5 k-mesh, spin-polarised): 32 s on 16 vCPUs (AMD EPYC)."]}}